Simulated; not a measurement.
{"reaction": "TiCp(NMe2)3 + SiH4 → TiCpH(NMe2)2 + SiH3(NMe2)", "what": "Exchange of NMe2 in (cyclopentadienyl)tris(dimethylamido)titanium with SiH4, giving the hydride and SiH3–NMe2, in the gas", "ligands": {"Cp": "cyclopentadienyl", "NMe2": "dimethylamido"}, "about": "Each species is calculated as one uncharged molecule in vacuum, in its lowest form found, whatever its form in a real solid, liquid or vapour. Molecules are chosen to fill series, and some have never been made.", "series": ["Exchange of NMe2 in TiCp(NMe2)3 with a co-reactant, in the gas"], "method": {"program": "The DFT code, in Gaussian basis sets, with all electrons and scalar relativity (X2C).", "structures": "Shapes, conformers and spins were searched with the learned potential OrbMol-v2. The lowest few of each spin were then relaxed in PBE0-D3(BJ), which also gave the harmonic vibrations. That used x2c-TZVPPall on C and H, and the energies' basis on other atoms.", "energies": "Single points on those structures, each with a search for lower electronic states, in x2c-TZVPPall (quadruple zeta from K on) with added diffuse functions, and with no counterpoise correction. Open shells are unrestricted, and so is a singlet where that lowers it. Each species has the spin that is lowest in ωB97M-V, which is the main method. ωB97M(2) is a double hybrid.", "CCSD(T)": "On restricted Hartree–Fock orbitals, in x2c-TZVPPall, plus MP2's change on going to x2c-QZVPPall with added diffuse functions. Hf to Hg instead have cc-pwCVTZ-PP and cc-pwCVQZ-PP, with core potentials. The valence is correlated, with any shells just under it, and the rest is frozen. It isn't extrapolated to a complete basis.", "thermal_terms": "An ideal gas at 1 bar, of rigid rotors with PBE0-D3(BJ)'s unscaled harmonic vibrations. The entropy of modes under about 100 cm⁻¹ is damped by Grimme's formula. Only one conformer counts, so entropies and free energies of floppy molecules are rough. All the methods share these terms, and the spin–orbit shift.", "charges_and_bond_orders": "Intrinsic charges and spin populations come from the DFT code's own form of intrinsic atomic orbitals, and bond orders are Wiberg–Mayer indices in similar orbitals.", "spin_orbit_coupling": "Only degenerate radicals' first-order lowering is counted, from their PBE0 orbitals, or for a free atom from the DFT code's built-in PBE atom."}, "check_against_measurements": "This reaction counts as unchecked, as the check had too few cases like it. On 30 measured exchange enthalpies (nearly all the mean, per ligand, of replacing all of a centre's halides, methyls or hydrides with HF or water), ωB97M-V is off by a mean of 5 kJ/mol (11%), and passes the marks that were set beforehand.", "check_of_the_search": "Of 139 random reactions that were searched again, with 2.5 times the effort and other random starts, 0 of 263 species and 2 of 32 saddles came out over 4 kJ/mol lower. The largest fall in a barrier was 41 kJ/mol (13%). The reaction enthalpies moved by a mean of 0.1 kJ/mol (0.04%). That leaves out 1 whose repeat hadn't ended.", "products_less_reactants": {"enthalpy_at_298_K_kJ_per_mol": {"ωB97M-V": 25.3, "PBE0-D3(BJ)": 33.1, "r²SCAN-D4": 41.7, "ωB97M(2)": 37.9, "CCSD(T)": 40.3}, "agreement": "The 5 values agree on its sign. They span 16 kJ/mol, or 65% of ωB97M-V's.", "its_parts_kJ_per_mol": {"ωB97M-V electronic energy": 25.3, "spin–orbit shift": 0.0, "PBE0-D3(BJ) zero-point energy": 3.0, "heating to 298 K": -3.1}, "PBE0-D3(BJ)_entropy_at_298_K_J_per_mol_K": 35, "ωB97M-V_Gibbs_energy_at_1_bar_kJ_per_mol": {"298 K": 15, "500 K": 6, "700 K": -2}, "D3(BJ)_dispersion's_part_of_PBE0's_value_kJ_per_mol": 14.9}, "barrier": {"path": "One step, in the reactant's spin, in which one molecule of silane passes a hydrogen to the centre and takes the ligand, through a four-membered ring. No other mechanism was searched, and one may be faster.", "search": "It's the lowest found in 112 tries with the learned potential OrbMol-v2, refined in PBE0-D3(BJ). Only the potential's own saddle, which lies close by, was followed downhill to both sides.", "check_against_measurements": "This kind of step is unchecked, as the check had no such case. A check on 9 measured activation energies (of β-hydride elimination from alkyls of B, Al and Ga, and of the decay of SiH4, Si2H6 and GeH4) missed its marks, as only 5 gave a saddle in PBE0. With ωB97M-V added for such saddles, 9 of the same cases give one, and ωB97M-V is off by a mean of 10 kJ/mol (6.3%), and most on Si2H6, whose saddle lies under its products. Its changes between like molecules are 83% off, and too few are clear for a verdict.", "from_the_separate_reactants_to_the_saddle_without_tunnelling": {"enthalpy_at_298_K_kJ_per_mol": {"ωB97M-V": 81.9, "PBE0-D3(BJ)": 74.5, "r²SCAN-D4": 81.2, "ωB97M(2)": 81.2, "CCSD(T)": 82.2}, "agreement": "The 5 values agree on its sign. They span 8 kJ/mol, or 9% of ωB97M-V's.", "its_parts_kJ_per_mol": {"ωB97M-V electronic energy": 75.2, "spin–orbit shift": 0.0, "PBE0-D3(BJ) zero-point energy": 13.0, "heating to 298 K": -6.3}, "PBE0-D3(BJ)_entropy_at_298_K_J_per_mol_K": -181, "ωB97M-V_Gibbs_energy_at_1_bar_kJ_per_mol": {"298 K": 136, "500 K": 172, "700 K": 208}, "D3(BJ)_dispersion's_part_of_PBE0's_value_kJ_per_mol": -29.3}, "saddle_in_PBE0-D3(BJ)": {"imaginary_wavenumber_cm⁻¹": 247, "breaking": [{"bond": "Si–H", "length_Å": 1.607, "order": 0.51}, {"bond": "Ti–N", "length_Å": 2.249, "order": 0.41}], "forming": [{"bond": "Ti–H", "length_Å": 1.874, "order": 0.28}, {"bond": "N–Si", "length_Å": 1.922, "order": 0.51}], "moving_hydrogen's_intrinsic_charge_e": -0.23, "centre's_intrinsic_charge_e": 1.29, "atoms_Å": "Ti 0.000 0.000 0.000; C -2.249 -0.681 0.630; C -1.427 -0.890 1.744; C -0.936 0.364 2.170; C -1.463 1.352 1.321; C -2.254 0.707 0.350; H -2.766 -1.438 0.063; H -1.194 -1.840 2.197; H -0.271 0.530 3.002; H -1.255 2.409 1.372; H -2.790 1.180 -0.456; C -0.781 1.818 -2.730; N -0.158 0.635 -2.152; C 1.155 0.428 -2.766; H -1.649 2.124 -2.147; H -0.092 2.662 -2.796; H -1.116 1.600 -3.755; H 1.584 -0.519 -2.430; H 1.851 1.225 -2.498; H 1.066 0.388 -3.859; C 2.645 -1.376 0.126; N 1.211 -1.460 0.269; C 0.820 -2.833 0.482; H 2.957 -0.358 -0.091; H 2.991 -2.023 -0.693; H 3.159 -1.717 1.037; H 1.242 -3.482 -0.297; H -0.261 -2.952 0.447; H 1.181 -3.210 1.450; C 1.457 2.719 -0.327; N 1.295 1.420 0.260; C 1.948 1.406 1.550; H 0.957 2.793 -1.284; H 2.520 2.958 -0.480; H 1.049 3.510 0.324; H 1.527 2.161 2.233; H 3.018 1.633 1.440; H 1.874 0.430 2.030; Si -1.239 -0.892 -2.591; H -0.683 -1.318 -1.144; H -2.586 -0.319 -2.326; H -1.509 -2.385 -2.722; H -0.914 -0.662 -4.056"}}, "rates": {"method": "Transition-state theory for this one path, with no tunnelling or recrossing, for a free precursor molecule in 100 Pa of the co-reactant. It's capped where the step or its reverse would outrun the collisions of hard spheres 5 Å across. It's the forward rate alone, in the high-pressure limit, so a small molecule at a reactor's pressure can be far slower, and a surface far faster. The rates aren't checked against measurements, and an error of 10 kJ/mol changes one 8-fold at 300 °C. The methods share their entropies, whose error can be tenfold too, and isn't in the spread.", "200 °C": {"log10_of_the_rate_per_s": {"ωB97M-V": -8.5, "PBE0-D3(BJ)": -7.7, "r²SCAN-D4": -8.4, "ωB97M(2)": -8.4, "CCSD(T)": -8.5}, "spread_across_methods_in_powers_of_ten": 0.8, "in_ωB97M-V": {"set_by": "the saddle", "ΔH_kJ_per_mol": 82, "log10_of_the_prefactor_of_exp(−ΔH/RT)_per_s": 0.5}}, "300 °C": {"log10_of_the_rate_per_s": {"ωB97M-V": -6.8, "PBE0-D3(BJ)": -6.1, "r²SCAN-D4": -6.8, "ωB97M(2)": -6.8, "CCSD(T)": -6.8}, "spread_across_methods_in_powers_of_ten": 0.7, "in_ωB97M-V": {"set_by": "the saddle", "ΔH_kJ_per_mol": 82, "log10_of_the_prefactor_of_exp(−ΔH/RT)_per_s": 0.6}}, "400 °C": {"log10_of_the_rate_per_s": {"ωB97M-V": -5.6, "PBE0-D3(BJ)": -5.0, "r²SCAN-D4": -5.6, "ωB97M(2)": -5.6, "CCSD(T)": -5.6}, "spread_across_methods_in_powers_of_ten": 0.6, "in_ωB97M-V": {"set_by": "the saddle", "ΔH_kJ_per_mol": 82, "log10_of_the_prefactor_of_exp(−ΔH/RT)_per_s": 0.8}}}, "species": [{"species": "TiCp(NMe2)3", "name": "(cyclopentadienyl)tris(dimethylamido)titanium", "formula": "C11H23N3Ti", "spin": "singlet", "starts_relaxed": {"by the learned potential": 32, "by DFT, until clearly higher": 1}, "in_PBE0-D3(BJ)": {"bonds_to_the_centre": [{"ligand": "Cp", "count": 1, "binds": "by 5 of its 5 possible donor atoms", "distances_Å": {"Ti–C": [2.398, 2.406, 2.423, 2.423, 2.426]}, "sum_of_those_bonds'_orders": 0.98, "ligand's_intrinsic_charge_e": -0.41}, {"ligand": "NMe2", "count": 3, "distances_Å": {"Ti–N": 1.914}, "bond_order": 1.0, "relaxed_force_constant_N_per_m": 287, "ligand's_intrinsic_charge_e": -0.29}], "angles_degrees": {"Cp–Ti–N": [114, 116, 118], "N–Ti–N": [100, 101, 104]}, "centre's_charge_e": {"intrinsic": 1.3, "Bader": 2.04}, "dipole_moment_D": 0.3, "highest_filled_level_eV": -5.57, "orbital_gap_eV": 4.82, "zero_point_energy_kJ_per_mol": 867.5, "entropy_at_298_K_J_per_mol_K": 587, "strongest_harmonic_infrared_bands_[cm⁻¹,km/mol]": [[996, 369], [1279, 119], [2957, 392], [2966, 429], [2997, 217]], "atoms_Å": "Ti 0.000 0.000 0.000; C -2.098 -1.145 0.419; C -1.461 -0.974 1.669; C -1.380 0.403 1.929; C -1.965 1.088 0.841; C -2.418 0.129 -0.084; H -2.305 -2.081 -0.074; H -1.076 -1.761 2.299; H -0.929 0.864 2.794; H -2.033 2.160 0.737; H -2.892 0.331 -1.031; C -0.766 1.635 -2.371; N -0.024 0.522 -1.841; C 0.642 -0.191 -2.903; H -1.235 2.218 -1.578; H -0.108 2.316 -2.930; H -1.553 1.309 -3.068; H 1.196 -1.043 -2.513; H 1.346 0.462 -3.440; H -0.078 -0.566 -3.646; C 2.423 -1.590 -0.171; N 0.988 -1.649 0.016; C 0.595 -3.023 0.190; H 2.760 -0.564 -0.307; H 2.730 -2.172 -1.054; H 2.955 -2.019 0.691; H 0.855 -3.623 -0.694; H -0.474 -3.124 0.352; H 1.114 -3.481 1.046; C 1.817 2.413 0.051; N 1.304 1.229 0.683; C 1.785 1.104 2.034; H 1.484 2.471 -0.984; H 2.918 2.420 0.056; H 1.495 3.330 0.569; H 1.441 1.927 2.680; H 2.884 1.112 2.061; H 1.458 0.164 2.482"}}, {"species": "SiH4", "name": "silane", "formula": "H4Si", "smiles": "[SiH4]", "spin": "singlet"}, {"species": "TiCpH(NMe2)2", "name": "(cyclopentadienyl)bis(dimethylamido)hydridotitanium", "formula": "C9H18N2Ti", "spin": "singlet", "starts_relaxed": {"by the learned potential": 32, "by DFT, until clearly higher": 1}, "in_PBE0-D3(BJ)": {"bonds_to_the_centre": [{"ligand": "Cp", "count": 1, "binds": "by 5 of its 5 possible donor atoms", "distances_Å": {"Ti–C": [2.349, 2.359, 2.377, 2.392, 2.393]}, "sum_of_those_bonds'_orders": 1.1, "ligand's_intrinsic_charge_e": -0.35}, {"ligand": "H", "count": 1, "distances_Å": {"Ti–H": 1.713}, "bond_order": 0.79, "relaxed_force_constant_N_per_m": 158, "ligand's_intrinsic_charge_e": -0.31}, {"ligand": "NMe2", "count": 1, "distances_Å": {"Ti–N": 1.907}, "bond_order": 1.0, "relaxed_force_constant_N_per_m": 295, "ligand's_intrinsic_charge_e": -0.28}, {"ligand": "NMe2", "count": 1, "distances_Å": {"Ti–N": 1.883}, "bond_order": 1.04, "relaxed_force_constant_N_per_m": 316, "ligand's_intrinsic_charge_e": -0.24}], "angles_degrees": {"Cp–Ti–H": [105], "Cp–Ti–N": [114, 122], "H–Ti–N": [101, 105], "N–Ti–N": [107]}, "centre's_charge_e": {"intrinsic": 1.18, "Bader": 1.94}, "dipole_moment_D": 1.6, "highest_filled_level_eV": -6.07, "orbital_gap_eV": 5.15, "zero_point_energy_kJ_per_mol": 670.7, "entropy_at_298_K_J_per_mol_K": 500, "strongest_harmonic_infrared_bands_[cm⁻¹,km/mol]": [[972, 128], [1002, 132], [1673, 262], [2971, 304], [2980, 142]], "atoms_Å": "Ti 0.000 0.000 0.000; C -2.074 1.077 0.433; C -1.131 2.067 0.112; C -0.141 2.060 1.120; C -0.496 1.083 2.075; C -1.678 0.460 1.642; H -2.934 0.801 -0.158; H -1.139 2.696 -0.764; H 0.729 2.697 1.150; H 0.072 0.817 2.952; H -2.191 -0.350 2.134; H -0.823 -1.491 0.184; C -0.997 0.253 -2.757; N 0.151 0.109 -1.898; C 1.376 0.209 -2.650; H -1.007 1.230 -3.264; H -1.002 -0.520 -3.537; H -1.926 0.148 -2.196; H 1.447 -0.585 -3.407; H 1.437 1.169 -3.184; H 2.244 0.139 -1.996; C 2.189 -1.554 0.095; N 1.728 -0.311 0.681; C 2.659 0.220 1.631; H 2.345 -2.325 0.860; H 3.133 -1.416 -0.450; H 1.449 -1.952 -0.610; H 2.832 -0.479 2.461; H 3.635 0.411 1.163; H 2.299 1.160 2.047"}}, {"species": "SiH3(NMe2)", "name": "(dimethylamino)silane", "formula": "C2H9NSi", "spin": "singlet", "starts_relaxed": {"by the learned potential": 16, "by DFT, until clearly higher": 1}, "in_PBE0-D3(BJ)": {"bonds_to_the_centre": [{"ligand": "H", "count": 2, "distances_Å": {"Si–H": 1.485}, "bond_order": 0.95, "relaxed_force_constant_N_per_m": 281, "ligand's_intrinsic_charge_e": -0.14}, {"ligand": "H", "count": 1, "distances_Å": {"Si–H": 1.497}, "bond_order": 0.89, "relaxed_force_constant_N_per_m": 265, "ligand's_intrinsic_charge_e": -0.17}, {"ligand": "NMe2", "count": 1, "distances_Å": {"Si–N": 1.717}, "bond_order": 0.89, "relaxed_force_constant_N_per_m": 412, "ligand's_intrinsic_charge_e": -0.34}], "angles_degrees": {"H–Si–H": [107, 111], "H–Si–N": [108, 115]}, "centre's_charge_e": {"intrinsic": 0.79, "Bader": 2.82}, "dipole_moment_D": 0.99, "highest_filled_level_eV": -6.41, "orbital_gap_eV": 6.18, "zero_point_energy_kJ_per_mol": 281.1, "entropy_at_298_K_J_per_mol_K": 327, "strongest_harmonic_infrared_bands_[cm⁻¹,km/mol]": [[968, 325], [2151, 180], [2220, 212], [2979, 172], [3036, 86]], "atoms_Å": "Si 0.000 0.000 0.000; H 1.005 0.355 1.035; H -0.252 1.139 -0.920; H 0.577 -1.113 -0.817; C -2.717 -0.408 0.069; N -1.474 -0.368 0.800; C -1.480 -1.180 1.992; H -3.546 -0.082 0.707; H -2.961 -1.416 -0.300; H -2.676 0.263 -0.791; H -0.539 -1.070 2.533; H -1.625 -2.249 1.778; H -2.289 -0.866 2.663"}}], "run_times": ["search over shapes, conformers and spins, with the learned potential OrbMol-v2, 4 runs (5 to 38 atoms): 10 to 323 s each on 4 vCPUs (AMD EPYC).", "PBE0-D3(BJ) relaxations and vibrations, in the DFT code, 2 runs (30 to 38 atoms): 193 to 361 s each on 16 vCPUs (AMD EPYC).", "single points in four functionals, with PBE0's charges and bond orders, in the DFT code, 3 runs (30 to 43 atoms): 133 to 476 s each on 16 vCPUs (AMD EPYC).", "PBE0-D3(BJ) relaxations and vibrations, in the DFT code, 2 runs (5 to 13 atoms): 10 to 25 s each on 4 vCPUs (AMD EPYC).", "single points in four functionals, with PBE0's charges and bond orders, in the DFT code, 2 runs (5 to 13 atoms): 12 to 33 s each on 4 vCPUs (AMD EPYC).", "CCSD(T) in a triple-zeta basis, and MP2 in a quadruple-zeta one, in the DFT code, 2 runs (30 to 38 atoms): 62 to 118 s each on one H200.", "CCSD(T) in a triple-zeta basis, and MP2 in a quadruple-zeta one, in the DFT code (5 atoms): 5 s on 4 vCPUs (AMD EPYC).", "CCSD(T) in a triple-zeta basis, and MP2 in a quadruple-zeta one, in the DFT code (13 atoms): 14 s on 16 vCPUs (AMD EPYC).", "search for the saddle point, with the learned potential OrbMol-v2, 2 runs (43 atoms): 3,541 to 4,320 s each on 4 vCPUs (AMD EPYC, Intel Xeon).", "PBE0-D3(BJ) saddle search and vibrations, in the DFT code (43 atoms): 408 s on 16 vCPUs (AMD EPYC).", "CCSD(T) in a triple-zeta basis, and MP2 in a quadruple-zeta one, in the DFT code (43 atoms): 520 s on one H100."]}